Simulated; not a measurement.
{"formula": "Rb2SeO4", "space_group": "Pnma", "property": "band gap under pressure", "method": {"name": "r²SCAN, from cells of slightly less and more volume with the shape and atoms relaxed, at 0 K", "program": "dft", "known_error": "In our tests of r²SCAN on nine mostly stiff crystals without moments, the gap's dE/d ln V was on average 1.0 eV from the measured one and its dE/dP 7 meV per GPa, though a soft crystal's error per GPa can be many times that."}, "notes": ["The remaining notes are on the crystal's structure and ground state.", "The gap in r²SCAN is typically 20 to 30% too narrow, by our tests."], "caution": "The crystal's structure or ground state is in some doubt; see the notes after the results.", "values": {"gap_slope_with_pressure_meV_per_GPa": 105, "gap_slope_with_log_volume_eV": -2.83, "least_direct_gap_slope_with_log_volume_eV": -2.83, "hydrostatic_bulk_modulus_GPa": 27.0}, "structure": {"cell": {"a": 7.99, "b": 6.145, "c": 10.8}, "sites": [["Rb", "4c", 0.0107, 0.25, 0.2038], ["Rb", "4c", 0.3304, 0.25, 0.9111], ["Se", "4c", 0.2702, 0.25, 0.5791], ["O", "4c", 0.2001, 0.25, 0.435], ["O", "4c", 0.4759, 0.25, 0.5826], ["O", "8d", 0.1979, 0.0308, 0.6494]], "relaxed_in": "r²SCAN", "starting_structure": "a measured one from the Crystallography Open Database"}, "ground_state": {"method": "r²SCAN", "program": "dft", "energy_above_hull_meV_per_atom": 0, "band_gap_eV": 4.76, "magnetic_order": "none"}, "notes_on_the_results": {"notes": ["With 2% less and more volume (steps of 0.02 in ln V), and the shape and atoms relaxed, the pressure changes by +0.57 and −0.51 GPa, which is a bulk modulus of 27.0 GPa. Each 1% of volume changes a by 0.27%, b by 0.39% and c by 0.34%.", "The r²SCAN gap changes by +57 meV when squeezed and by −56 meV when stretched, so dE/d ln V is −2.83 eV and dE/dP is 104.6 meV per GPa.", "The gap stays direct, so the least direct gap has nearly the same slope.", "The remaining notes are on the crystal's structure and ground state.", "Learned potentials relaxed some other structures of this formula and put them higher, and DFT didn't calculate them, so one may still be lower."]}, "run_times": {"this_property": ["r²SCAN relaxation in a fixed cell, 8 runs (28 atoms, 72 k-points): from 16 s (2 steps) to 45 s (5 steps) on 16 vCPUs, summing to 3.4 min.", "r²SCAN single point with band energies, 3 runs (28 atoms, 24 k-points, bands at 33 k-points): 11 to 13 s each on 16 vCPUs (AMD EPYC), summing to 36 s.", "Together these used 63 vCPU-minutes."]}}